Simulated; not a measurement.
{"series": "Ions by the loss of CO from RuCp(CO)X, in the gas", "what_changes": "the ligand X", "about": "These values are gathered from the members' own records, and the series may have further members that aren't given here. A pair of members is compared in the methods that have both. The methods disagree on it if two put it in opposite orders, each by more than any stated margin, and it's otherwise too close to tell if one is within that margin. Signs are counted likewise. A percentage is null where the mean size is within the margin. Agreement between methods doesn't show that they're right.", "quantities": [{"quantity": "the threshold at 0 K of dissociative ionisation, in eV", "methods_and_checks": ["A threshold is the least energy that an electron has to bring for the parts at rest, with no barrier or resonance calculated, and a negative one means that the step gives out energy. Single points in PySCF, in a triple-zeta basis with diffuse functions (quadruple zeta for CCSD(T)), on ωB97X-D3(BJ) structures, with a shared spin–orbit shift and, unless the value is vertical, zero-point energy. A member may never have been made. Each ion has the lowest form that any start reached. Other isomers weren't searched for, and may lie lower. The check that follows covers only the members that are marked as within it. On 16 measured thresholds of dissociative ionisation (of halomethanes, three hydrides and three carbonyls), ωB97M-V is off by a mean of 0.25 eV (2.1%), which passes the limit of 3% that was set beforehand, as do its trends."], "members": [{"member": "e⁻ + RuCp(allyl)(CO) → RuCp(allyl)⁺ + CO + 2 e⁻ (X = allyl, allyl)", "ωB97M-V": 8.63, "PBE0-D3(BJ)": 8.87, "r²SCAN-D4": 8.97, "B2GP-PLYP-D3(BJ)": 9.04}, {"member": "e⁻ + RuCpH(CO) → RuCpH⁺ + CO + 2 e⁻ (X = H)", "ωB97M-V": 9.07, "PBE0-D3(BJ)": 9.36, "r²SCAN-D4": 9.54, "B2GP-PLYP-D3(BJ)": 9.48, "CCSD(T)": 9.31}, {"member": "e⁻ + RuCpMe(CO) → RuCpMe⁺ + CO + 2 e⁻ (X = Me)", "ωB97M-V": 8.66, "PBE0-D3(BJ)": 8.9, "r²SCAN-D4": 9.04, "B2GP-PLYP-D3(BJ)": 9.06}, {"member": "e⁻ + RuCpEt(CO) → RuCpEt⁺ + CO + 2 e⁻ (X = Et)", "note": "RuCpEt(CO) has 1 further Ru–C contact at a bonding distance (2.25 Å) and 1 further Ru–H contact at a bonding distance (1.74 Å).", "ωB97M-V": 8.57, "PBE0-D3(BJ)": 8.83, "r²SCAN-D4": 8.97, "B2GP-PLYP-D3(BJ)": 9.02}, {"member": "e⁻ + RuCp(SiH3)(CO) → RuCp(SiH3)⁺ (rearranged) + CO + 2 e⁻ (X = SiH3, silyl)", "note": "RuCp(SiH3)(CO) has 1 further Ru–H contact at a bonding distance (1.66 Å). RuCp(SiH3)⁺ has 1 new Ru–H contact at a bonding distance (1.70 Å). So this value isn't comparable with an intact ion's.", "ωB97M-V": 9.06, "PBE0-D3(BJ)": 9.34, "r²SCAN-D4": 9.5, "B2GP-PLYP-D3(BJ)": 9.58}, {"member": "e⁻ + RuCpCl(CO) → RuCpCl⁺ + CO + 2 e⁻ (X = Cl)", "ωB97M-V": 9.13, "PBE0-D3(BJ)": 9.28, "r²SCAN-D4": 9.41, "B2GP-PLYP-D3(BJ)": 9.31}], "agreement": {"margin": 0.05, "all methods": {"on_each_member's_sign": {"agree": 6, "disagree": 0}, "on_each_pair's_order": {"agree": 9, "disagree": 2, "too_close_to_tell": 4}}, "PBE0-D3(BJ) against ωB97M-V": {"on_each_member's_sign": {"agree": 6, "disagree": 0}, "on_each_pair's_order": {"agree": 10, "disagree": 2, "too_close_to_tell": 3}, "mean_difference": 0.243, "mean_absolute_difference_as_percent_of_the_mean_size": 2.7, "mean_absolute_difference_in_changes_between_members_as_percent_of_their_mean_size": 18.6}, "r²SCAN-D4 against ωB97M-V": {"on_each_member's_sign": {"agree": 6, "disagree": 0}, "on_each_pair's_order": {"agree": 10, "disagree": 2, "too_close_to_tell": 3}, "mean_difference": 0.385, "mean_absolute_difference_as_percent_of_the_mean_size": 4.3, "mean_absolute_difference_in_changes_between_members_as_percent_of_their_mean_size": 28.1}, "B2GP-PLYP-D3(BJ) against ωB97M-V": {"on_each_member's_sign": {"agree": 6, "disagree": 0}, "on_each_pair's_order": {"agree": 9, "disagree": 2, "too_close_to_tell": 4}, "mean_difference": 0.395, "mean_absolute_difference_as_percent_of_the_mean_size": 4.5, "mean_absolute_difference_in_changes_between_members_as_percent_of_their_mean_size": 40.9}}}, {"quantity": "the threshold at 0 K of dissociative attachment, with the electron on what remains, in eV", "methods_and_checks": ["A threshold is the least energy that an electron has to bring for the parts at rest, with no barrier or resonance calculated, and a negative one means that the step gives out energy. Single points in PySCF, in a triple-zeta basis with diffuse functions (quadruple zeta for CCSD(T)), on ωB97X-D3(BJ) structures, with a shared spin–orbit shift and, unless the value is vertical, zero-point energy. A member may never have been made. Each ion has the lowest form that any start reached. Other isomers weren't searched for, and may lie lower. Thresholds of attachment aren't checked against measurements."], "members": [{"member": "e⁻ + RuCp(allyl)(CO) → RuCp(allyl)⁻ + CO (X = allyl, allyl)", "note": "ωB97M-V lies 0.31 eV outside the other functionals' range for this value, so the main value is unsure. In smaller compounds of transition metals where it did so, CCSD(T) usually lay towards the others.", "ωB97M-V": 1.28, "PBE0-D3(BJ)": 1.59, "r²SCAN-D4": 1.66, "B2GP-PLYP-D3(BJ)": 1.66}, {"member": "e⁻ + RuCpH(CO) → RuCpH⁻ + CO (X = H)", "note": "The quartet of RuCpH⁻ lies too close to its doublet to be sure of its spin. In the reference determinant of B2GP-PLYP-D3(BJ), RuCpH⁻ is a mixture of spins (⟨S²⟩ is 1.02, against 0.75 for a pure doublet), which makes B2GP-PLYP-D3(BJ) less sure. Its own record has more doubts.", "ωB97M-V": 1.41, "PBE0-D3(BJ)": 1.76, "r²SCAN-D4": 1.92, "B2GP-PLYP-D3(BJ)": 1.85, "CCSD(T)": 1.57}, {"member": "e⁻ + RuCpMe(CO) → RuCpMe⁻ + CO (X = Me)", "note": "ωB97M-V lies 0.35 eV outside the other functionals' range for this value, so the main value is unsure. In smaller compounds of transition metals where it did so, CCSD(T) usually lay towards the others. The quartet of RuCpMe⁻ lies too close to its doublet to be sure of its spin. Its own record has more doubts.", "ωB97M-V": 1.37, "PBE0-D3(BJ)": 1.72, "r²SCAN-D4": 1.91, "B2GP-PLYP-D3(BJ)": 1.81}, {"member": "e⁻ + RuCpEt(CO) → RuCpEt⁻ + CO (X = Et)", "note": "RuCpEt(CO) has 1 further Ru–C contact at a bonding distance (2.25 Å) and 1 further Ru–H contact at a bonding distance (1.74 Å). ωB97M-V lies 0.34 eV outside the other functionals' range for this value, so the main value is unsure. In smaller compounds of transition metals where it did so, CCSD(T) usually lay towards the others.", "ωB97M-V": 1.63, "PBE0-D3(BJ)": 1.98, "r²SCAN-D4": 2.08, "B2GP-PLYP-D3(BJ)": 2.01}, {"member": "e⁻ + RuCp(SiH3)(CO) → RuCp(SiH3)⁻ + CO (X = SiH3, silyl)", "note": "RuCp(SiH3)(CO) has 1 further Ru–H contact at a bonding distance (1.66 Å). ωB97M-V lies 0.34 eV outside the other functionals' range for this value, so the main value is unsure. In smaller compounds of transition metals where it did so, CCSD(T) usually lay towards the others. The quartet of RuCp(SiH3)⁻ lies too close to its doublet to be sure of its spin. Its own record has more doubts.", "ωB97M-V": 1.53, "PBE0-D3(BJ)": 1.86, "r²SCAN-D4": 2.03, "B2GP-PLYP-D3(BJ)": 2.2}, {"member": "e⁻ + RuCpCl(CO) → RuCpCl⁻ + CO (X = Cl)", "note": "ωB97M-V lies 0.39 eV outside the other functionals' range for this value, so the main value is unsure. In smaller compounds of transition metals where it did so, CCSD(T) usually lay towards the others. The quartet of RuCpCl⁻ lies too close to its doublet to be sure of its spin.", "ωB97M-V": 0.47, "PBE0-D3(BJ)": 0.86, "r²SCAN-D4": 1.04, "B2GP-PLYP-D3(BJ)": 0.9}], "agreement": {"margin": 0.05, "all methods": {"on_each_member's_sign": {"agree": 6, "disagree": 0}, "on_each_pair's_order": {"agree": 13, "disagree": 1, "too_close_to_tell": 1}}, "PBE0-D3(BJ) against ωB97M-V": {"on_each_member's_sign": {"agree": 6, "disagree": 0}, "on_each_pair's_order": {"agree": 14, "disagree": 0, "too_close_to_tell": 1}, "mean_difference": 0.347, "mean_absolute_difference_as_percent_of_the_mean_size": 27.0, "mean_absolute_difference_in_changes_between_members_as_percent_of_their_mean_size": 7.0}, "r²SCAN-D4 against ωB97M-V": {"on_each_member's_sign": {"agree": 6, "disagree": 0}, "on_each_pair's_order": {"agree": 13, "disagree": 0, "too_close_to_tell": 2}, "mean_difference": 0.492, "mean_absolute_difference_as_percent_of_the_mean_size": 38.4, "mean_absolute_difference_in_changes_between_members_as_percent_of_their_mean_size": 18.7}, "B2GP-PLYP-D3(BJ) against ωB97M-V": {"on_each_member's_sign": {"agree": 6, "disagree": 0}, "on_each_pair's_order": {"agree": 13, "disagree": 1, "too_close_to_tell": 1}, "mean_difference": 0.457, "mean_absolute_difference_as_percent_of_the_mean_size": 35.6, "mean_absolute_difference_in_changes_between_members_as_percent_of_their_mean_size": 24.9}}}]}